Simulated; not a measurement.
{"formula": "RbBiBe2F8", "space_group": "R32", "property": "relaxed structure and formation energy", "method": {"name": "r²SCAN", "program": "dft", "known_error": "On oxides and halides in our tests, it missed measured formation enthalpies by 0.07 eV per atom and volumes by 1% on average. Its competing phases and elements may have used any of our builds. Put on one zero, their energies agreed within 0.13 meV per atom in nine of ten, but about one magnetic run in fifty ended in another state."}, "notes": ["A learned potential took the relaxation's first steps, and DFT finished it. No distortion of lower symmetry was looked for, except any that an order of spins or orbitals brings, so the crystal may be unstable against one.", "The values with spin–orbit coupling rest on a further run, with no atom moved. All the others leave it out. In our tests on four compounds of Pb, formation energies lay 0.12 eV per atom below measured enthalpies on average without the coupling, and 0.03 below with it.", "The hull is built from a list of measured and predicted phases of these elements, in the same method. Most of those were relaxed by a learned potential and then loosely by DFT, which in a few left the potential's cell as it was.", "Without spin–orbit coupling, which lowers free atoms of Tl, Pb, Bi and Po, the cohesive energy is too high.", "A label such as F1 counts that element's sites, in the structure's order.", "The formation energy is relative to bcc Rb, rhombohedral Bi, hcp Be and F₂ molecules.", "Our list of phases has no other structure of this formula, so none was compared.", "Without spin–orbit coupling, the gap in r²SCAN of a compound of Pb, Bi or Po can be far wider than the real one, as it is in PbTe and Bi₂Te₃.", "With spin–orbit coupling a gap in r²SCAN is usually too narrow, so it needn't be nearer the real one than the gap without."], "structure": {"cell": {"a": 4.959, "c": 25.081}, "sites": [["Rb", "3a", 0, 0, 0], ["Bi", "3b", 0, 0, 0.5], ["Be", "6c", 0, 0, 0.2478], ["F", "6c", 0, 0, 0.3065], ["F", "18f", -0.0064, 0.2901, 0.2232]], "relaxed_in": "r²SCAN", "before_relaxation": {"source": "a calculated one from the Alexandria database", "space_group": "R32", "cell": {"a": 5.078, "c": 25.489}, "sites": [["Rb", "3a", 0, 0, 0], ["Bi", "3b", 0, 0, 0.5], ["Be", "6c", 0, 0, 0.247], ["F", "6c", 0, 0, 0.305], ["F", "18f", 0.0062, 0.2932, 0.2226]]}}, "values": {"formation_energy_eV_per_atom": -3.108, "energy_above_hull_meV_per_atom": 57, "cohesive_energy_eV_per_atom": 4.58, "band_gap_eV": 5.95, "gap_is_direct": true, "least_direct_gap_eV": 5.95, "density_g_per_cm3": 4.33, "volume_Å3_per_atom": 14.83, "magnetic_order": "none", "formation_energy_with_spin_orbit_eV_per_atom": -3.057, "band_gap_with_spin_orbit_eV": 4.89, "least_direct_gap_with_spin_orbit_eV": 4.89, "dimensions_of_bonding": 3, "is_polar": false, "nearest_neighbours_Å": {"Be–F": 1.47, "Bi–F": 2.28, "Rb–F": 2.94}, "neighbours": {"Rb": "12 F (6 at 2.94 and 6 at 3.26 Å)", "Bi": "6 F at 2.28 Å [BiF₆ trigonal prism]", "Be": "4 F (1 at 1.47 and 3 at 1.58 Å) [BeF₄ tetrahedron, angles 106 to 113°]", "F1": "1 Be at 1.47 Å and 3 Rb at 2.94 Å", "F2": "1 Be at 1.58 Å, 1 Bi at 2.28 Å and 1 Rb at 3.26 Å"}, "shortest_distances_of_other_pairs_Å": {"Bi–Be": 3.51, "Rb–Be": 3.58}, "lowest_mixture_of_other_formulas": [{"formula": "RbBiBeF6", "space_group": "P2_1/m", "share_of_atoms": 0.75, "formation_energy_eV_per_atom": -3.053, "structure_is_by_analogy": true}, {"formula": "BeF2", "space_group": "P3_121", "share_of_atoms": 0.25, "formation_energy_eV_per_atom": -3.503, "structure_is_from": "the Materials Project"}], "energy_above_that_mixture_meV_per_atom": 57}, "notes_on_the_results": {"notes": ["Through its 6 F, Bi shares corners with 6 Be. Through its 4 F, Be shares corners with 3 Bi. That count leaves out Rb.", "No moments survive from a start with parallel spins.", "The band gap is direct, at the zone-boundary point k = (0.5, 0, 0.5). Here k is in the reciprocal axes of the conventional cell."]}, "run_times": {"relaxation_and_ground_state": ["The learned potential PET-MAD, first guess at the structure, which DFT may not use (12 atoms): 13 s on 4 vCPUs (AMD EPYC).", "r²SCAN single point, 3 runs (12 atoms): from 9 s (32 k-points) to 26 s (50 k-points, spin-polarised) on 4 vCPUs (Intel Xeon), summing to 52 s.", "r²SCAN relaxation (12 atoms, 50 k-points, 6 steps): 16 s on 4 vCPUs (Intel Xeon).", "r²SCAN single point with band energies, 2 runs (12 atoms, 50 k-points): 22 s (bands at 56 k-points) and 25 s (bands at 37 k-points) on 4 vCPUs (Intel Xeon).", "r²SCAN+SOC single point with band energies (12 atoms, 32 k-points, bands at 9 k-points): 28 s on 4 vCPUs (Intel Xeon).", "r²SCAN+SOC single point with band energies (12 atoms, 32 k-points, with a search for the band edges over many further k-points): 6 s on 16 vCPUs (Intel Xeon).", "Together these used 12 vCPU-minutes."]}}